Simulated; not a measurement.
{"formula": "CaIn2O4", "space_group": "Pnma", "property": "effective masses", "method": {"name": "r²SCAN without spin–orbit coupling or phonons, as the bare bands' conductivity masses, averaged over each edge's carriers at 300 K", "program": "The DFT code and BoltzTraP2 26.3.1", "known_error": "We have no test on bands as narrow as its holes', whose masses depend strongly on the functional, and whose real carriers often hop as small polarons, while in our tests the electrons' masses of 12 semiconductors were 8% off HSE06's."}, "notes": ["A carrier's mass is the harmonic mean over directions.", "The distance to the next band is the least at one k-point, among the states within 0.1 eV of the edge.", "The remaining notes are on the crystal's structure and ground state.", "The gap in r²SCAN is typically 20 to 30% too narrow, by our tests."], "structure": {"cell": {"a": 9.659, "b": 3.22, "c": 11.322}, "sites": [["Ca", "4c", 0.2446, 0.25, 0.1522], ["In", "4c", 0.0692, 0.25, 0.3867], ["In", "4c", 0.0837, 0.25, 0.8943], ["O", "4c", 0.0874, 0.25, 0.5747], ["O", "4c", 0.2935, 0.25, 0.8226], ["O", "4c", 0.3742, 0.25, 0.5267], ["O", "4c", 0.4738, 0.25, 0.2827]], "relaxed_in": "r²SCAN", "starting_structure": "a calculated one from the Open Quantum Materials Database"}, "values": {"electron_mass_mₑ": 0.29, "electron_masses_by_direction_mₑ": {"along b": 0.27, "along a": 0.28, "along c": 0.31}, "electron_density_of_states_mass_mₑ": 0.28, "effective_density_of_conduction_states_at_300_K_per_cm3": 3.8e+18, "conduction_bottom_at": "Γ", "distance_to_the_next_conduction_band_eV": 1.61, "hole_mass_mₑ": 4.5, "hole_masses_by_direction_mₑ": {"along c": 3.0, "along b": 4.4, "along a": 9.2}, "hole_density_of_states_mass_mₑ": 14, "effective_density_of_valence_states_at_300_K_per_cm3": 1.3e+21, "valence_top_at": "Γ", "distance_to_the_next_valence_band_eV": 0.0}, "ground_state": {"method": "r²SCAN", "program": "dft", "energy_above_hull_meV_per_atom": 0, "magnetic_order": "none"}, "run_times": {"this_property": ["r²SCAN single point with band energies, 6 runs (28 atoms, 24 k-points): from 12 s (bands at 40 k-points) to 51 s (bands at 320 k-points) on 16 vCPUs (AMD EPYC), summing to 3.6 min.", "r²SCAN single point with band energies (28 atoms, 24 k-points, bands at 1 k-point): 15 s on 4 vCPUs (AMD EPYC).", "BoltzTraP2, band interpolation and Boltzmann transport (28 atoms, 12 bands, 629 irreducible k-points): 22 s on 4 vCPUs (AMD EPYC).", "Together these used 60 vCPU-minutes."]}}